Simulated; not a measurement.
{"formula": "Ni2RhPt5", "space_group": "Pbam", "property": "electric field gradients and quadrupole couplings", "method": {"name": "r²SCAN", "program": "our DFT code", "known_error": "These runs use our DFT code's usual PAW data, as the ground state did."}, "notes": ["The gradients are for atoms at rest. Vzz is the tensor's principal value of largest size. A coupling is the size of eQVzz/h, for the isotope's tabulated quadrupole moment Q (Stone, IAEA, INDC(NDS)-0833, 2021). A site's number counts its element's sites in the structure's order.", "Spin–orbit coupling is left out, which can move the gradients at and beside Pt. In our tests it moved some heavy elements' by next to nothing, and Bi's in Bi₂Se₃ by over half.", "The gradients are those of the magnetic state, whose order, uneven filling of the orbitals or slight distortion can give a site a gradient or an asymmetry that the structure's symmetry forbids. Where it makes a site's atoms differ, the largest is given. An NQR line leaves out the hyperfine field of that order, which would split it.", "The remaining notes are on the crystal's structure and ground state.", "r²SCAN can give a metal moments that are too large, or that the real one lacks, and can choose the wrong order."], "caution": "Some of these results are doubtful; see the notes after them.", "values": {"sites": {"Ni": {"Vzz_1e21_V_per_m2": 2.43, "asymmetry": 0.84, "isotope": "61Ni", "quadrupole_coupling_size_MHz": 9.52, "highest_NQR_line_MHz": 5.29}, "Rh": {"Vzz_1e21_V_per_m2": -1.61, "asymmetry": 0.0}, "Pt1": {"Vzz_1e21_V_per_m2": -4.48, "asymmetry": 0.49, "Vzz_axis": "at 48° to its shortest bond (to Pt)"}, "Pt2": {"Vzz_1e21_V_per_m2": -4.09, "asymmetry": 0.56, "Vzz_axis": "along c"}, "Pt3": {"Vzz_1e21_V_per_m2": -3.62, "asymmetry": 0.03, "Vzz_axis": "at 48° to its shortest bond (to Rh)"}}}, "structure": {"cell": {"a": 5.435, "b": 10.817, "c": 3.839}, "sites": [["Ni", "4g", 0.2495, 0.124, 0], ["Rh", "2b", 0, 0, 0.5], ["Pt", "2d", 0, 0.5, 0.5], ["Pt", "4g", 0.2477, 0.8773, 0], ["Pt", "4h", 0.002, 0.2478, 0.5]], "relaxed_in": "r²SCAN", "starting_structure": "a calculated one from the Alexandria database"}, "ground_state": {"method": "r²SCAN", "program": "our DFT code", "energy_above_hull_meV_per_atom": 24, "magnetic_order": "ferromagnetic", "kind_of_order_is_decided_in_this_method": false}, "notes_on_the_results": {"notes": ["The gradient at Pt1, Pt2 and Pt3 is what is left of large parts that cancel.", "The gradient at Ni is less sure than the known error says. In our repeats of gradients over 0.3 × 10²¹ V/m² that passed our other checks, our DFT code's and VASP's sizes differed by over a quarter at 17 of 48 sites of Ni, against 4% of the sites of most other elements.", "At Ni and Rh, a coarser mesh of k-points may change the gradient by up to a quarter, or by 0.04 × 10²¹ V/m² where it is small.", "We haven't compared a gradient at Pt1, Pt2 and Pt3 with measurement, so the known error doesn't cover it.", "Where the asymmetry is near 1, Vzz's sign and axis say little.", "The remaining notes are on the crystal's structure and ground state.", "The magnetic order is undecided, since the lowest states are too close to rank with confidence."]}, "run_times": {"this_property": ["Our DFT code, r²SCAN single point with electric field gradients (16 atoms, 840 k-points, spin-polarised): 7.3 min on 16 vCPUs (Intel Xeon).", "Our DFT code, r²SCAN single point with electric field gradients on a coarser k-mesh as a check (16 atoms, 420 k-points, spin-polarised): 2.2 min on 16 vCPUs (Intel Xeon).", "Together these used 2.6 vCPU-hours."]}}